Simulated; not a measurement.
{"material": "amorphous Hf₉₀Al₁₀ oxide", "family": "amorphous high-κ oxides", "design": {"base": "Hf", "second": "Al", "second_percent": 10, "third": null, "third_percent": 0, "fourth": null, "fourth_percent": 0, "nitrogen": 0}, "nominal_atomic_percent": {"Al": 3.39, "Hf": 30.51, "O": 66.1}, "method": "One cell of this glass, which learned potentials quenched from the melt and DFT then relaxed. One cell's values scatter about the glass's. Springs kept the hot anions from pairing. So fast a quench leaves more disorder than a real glass has, and the composition may really crystallise or unmix. VASP then calculated the cells in r²SCAN+rVV10 at one k-point, without spin. A cell counts as relaxed if no force is over 0.15 eV/Å. A learned potential proposes how the ions follow a strain or a field, and directions in which it slides are pinned. That can leave one cell's modulus a fifth too high. The moduli are Voigt's averages, an upper bound. Neighbours are counted within 1.32 times the cation's usual distance to its three nearest anions, and their means are over the cations. The mean bond length averages each kind of bond's median. The formation energy is from the elements' crystals and molecules, whose runs had their own cutoff and k-meshes, with no correction. The electrons' responses are plain r²SCAN's. The spectrum is of independent electrons on a finer mesh, with the empty bands raised by HSE06's shift. Tauc's line is fitted where α is 30,000 to 200,000 per cm, and no gap is given where it ends well below the cells' lowest transitions. The index is at 633 nm, from ε∞ in a finite field, with that spectrum's dispersion.", "check_against_measurements": {"summary": "Against measurements on dense films and bulk glasses of oxides and oxynitrides, this method's mean error, and its root-mean-square error in a change, were: density 1% low and 5% (45 cases); Young's modulus 18% low and 21% (29 cases); index 1% high and 3% (34 cases); dielectric constant κ 3% low and 37% (76 cases); Tauc gap 13% low and 23% (31 cases, and 1 with no value). Over amorphous materials of all sorts, they were 1% high and 2% for 50 bond lengths, and 1% high and 13% for 53 coordination numbers. No formation energy or thermal conductivity was compared.", "properties": {"density": {"bar": "met", "least_change_taken_as_resolved": "12%"}, "Young's modulus": {"bar": "missed, with an error in a change of 21% (23% among films), against a bar of 11% and 64% for predicting no change", "least_change_taken_as_resolved": "26%"}, "refractive index": {"bar": "missed, with an error in a change of 4.1% among films, against a bar of 3.5% and 19% for predicting no change", "least_change_taken_as_resolved": "7%"}, "dielectric constant κ": {"bar": "missed, with an error in a change of 37% (45% among films), against a bar of 15% and 90% for predicting no change", "least_change_taken_as_resolved": "57%"}, "Tauc gap": {"bar": "missed, with an error in a change of 23%, against a bar of 9% and 39% for predicting no change", "least_change_taken_as_resolved": "26%"}, "mean bond length": {"bar": "missed, with an error in a change of 2.7% among films, against a bar of 2% and 22% for predicting no change", "least_change_taken_as_resolved": "4%"}, "mean coordination number": {"bar": "missed, with an error in a change of 13% (15% among films), against a bar of 10% and 69% for predicting no change", "least_change_taken_as_resolved": "17%"}}}, "atoms_in_the_cell": {"Al": 4, "Hf": 30, "O": 66}, "density_g_per_cm3": 8.521, "youngs_modulus_gpa": 137.906, "mean_coordination": 6.0, "mean_bond_length_angstrom": 2.078, "formation_energy_ev_per_atom": -3.643, "static_dielectric_constant": 15.881, "refractive_index": 2.014, "tauc_gap_ev": 5.535, "bulk_modulus_gpa": 118.401, "shear_modulus_gpa": 52.802, "electronic_dielectric_constant": 3.944, "hse06_gap_between_levels_at_gamma_ev": 5.285, "failures": [], "structure_from_the_learned_potential": {"cubic_cell_side_angstrom": 10.841, "positions_angstrom": {"Al": [[8.227, 7.341, 4.754], [2.676, 0.806, 0.929], [5.26, 10.43, 1.434], [1.82, 8.902, 5.896]], "Hf": [[1.787, 3.61, 2.294], [6.161, 7.029, 0.187], [4.817, 3.876, 4.685], [7.824, 8.036, 7.923], [7.671, 3.588, 6.229], [4.633, 4.097, 1.274], [10.427, 2.666, 7.649], [4.561, 9.661, 9.419], [2.383, 7.483, 8.489], [8.594, 10.122, 4.754], [3.094, 9.046, 3.165], [8.854, 4.887, 9.583], [9.763, 2.123, 3.724], [8.076, 9.858, 0.752], [5.163, 8.648, 5.701], [10.815, 6.876, 3.621], [8.084, 0.273, 8.416], [1.606, 0.155, 8.542], [5.864, 3.117, 9.3], [5.167, 5.898, 8.159], [9.941, 7.725, 10.57], [7.283, 2.228, 1.171], [2.744, 3.858, 7.24], [4.817, 1.264, 6.828], [7.602, 4.727, 3.073], [10.755, 9.959, 2.372], [1.463, 1.088, 5.337], [10.461, 6.034, 6.894], [1.871, 6.596, 0.998], [10.438, 1.627, 10.819]], "O": [[4.255, 7.855, 4.232], [7.558, 3.628, 10.43], [9.526, 6.869, 8.702], [1.85, 10.478, 2.008], [6.785, 0.371, 1.667], [0.214, 7.874, 1.734], [3.349, 2.42, 5.64], [0.834, 4.457, 7.526], [1.443, 8.159, 4.247], [6.358, 9.607, 8.494], [6.537, 4.972, 4.797], [6.091, 3.26, 2.662], [1.613, 1.958, 7.434], [10.352, 0.813, 8.738], [4.186, 4.939, 6.244], [2.426, 9.309, 9.365], [9.955, 1.012, 1.891], [6.245, 1.347, 8.374], [10.141, 9.804, 0.404], [3.211, 2.35, 1.552], [8.267, 0.947, 10.498], [8.544, 6.8, 6.385], [8.164, 1.126, 4.302], [5.999, 7.345, 7.032], [8.77, 3.792, 4.571], [9.666, 5.791, 0.228], [7.057, 6.558, 9.297], [10.606, 0.06, 4.242], [6.142, 5.684, 1.681], [10.53, 2.125, 5.72], [5.44, 2.461, 0.297], [7.064, 8.63, 4.769], [3.686, 4.357, 3.147], [0.485, 3.049, 1.013], [6.536, 4.402, 7.814], [8.023, 7.788, 0.666], [8.44, 2.004, 7.32], [3.667, 0.23, 8.163], [2.583, 10.3, 4.864], [9.181, 4.438, 7.464], [8.694, 9.633, 2.646], [3.367, 8.428, 6.862], [1.12, 2.353, 3.708], [8.697, 6.378, 3.364], [8.455, 9.854, 6.837], [1.052, 5.532, 2.532], [5.399, 10.59, 5.843], [1.022, 10.277, 6.769], [3.241, 7.828, 1.528], [6.002, 2.555, 5.752], [4.101, 2.955, 8.327], [5.899, 9.108, 0.398], [8.693, 3.271, 2.141], [4.514, 10.323, 2.916], [8.644, 9.216, 9.437], [4.505, 7.575, 9.467], [4.103, 0.035, 0.18], [5.178, 4.996, 10.143], [9.722, 8.343, 4.623], [0.984, 7.564, 7.043], [1.078, 7.11, 10.047], [0.085, 5.606, 5.086], [10.049, 3.259, 9.616], [2.844, 4.896, 0.729], [1.499, 0.969, 10.448], [3.128, 5.623, 8.353]]}}, "structure_relaxed_by_dft": {"cubic_cell_side_angstrom": 10.83, "positions_angstrom": {"Al": [[8.221, 7.339, 4.743], [2.661, 0.807, 0.93], [5.241, 10.419, 1.426], [1.807, 8.896, 5.895]], "Hf": [[1.792, 3.613, 2.303], [6.141, 7.018, 0.177], [4.828, 3.854, 4.675], [7.819, 8.029, 7.909], [7.673, 3.598, 6.217], [4.625, 4.104, 1.275], [10.419, 2.661, 7.643], [4.553, 9.66, 9.405], [2.392, 7.476, 8.483], [8.582, 10.115, 4.756], [3.093, 9.035, 3.163], [8.829, 4.875, 9.562], [9.759, 2.118, 3.715], [8.055, 9.833, 0.75], [5.155, 8.643, 5.703], [10.799, 6.861, 3.61], [8.088, 0.277, 8.415], [1.607, 0.165, 8.536], [5.85, 3.109, 9.301], [5.167, 5.886, 8.133], [9.927, 7.715, 10.552], [7.261, 2.22, 1.179], [2.742, 3.862, 7.226], [4.816, 1.271, 6.823], [7.601, 4.721, 3.067], [10.74, 9.935, 2.379], [1.459, 1.087, 5.334], [10.456, 6.029, 6.887], [1.86, 6.59, 0.99], [10.421, 1.63, 10.815]], "O": [[4.254, 7.841, 4.224], [7.546, 3.609, 10.426], [9.515, 6.855, 8.689], [1.839, 10.466, 2.006], [6.77, 0.357, 1.649], [0.21, 7.856, 1.718], [3.357, 2.424, 5.635], [0.827, 4.452, 7.523], [1.423, 8.178, 4.231], [6.36, 9.591, 8.495], [6.544, 4.965, 4.8], [6.082, 3.264, 2.679], [1.616, 1.962, 7.426], [10.339, 0.81, 8.731], [4.215, 4.927, 6.244], [2.423, 9.306, 9.352], [9.966, 0.999, 1.898], [6.24, 1.342, 8.376], [10.118, 9.782, 0.414], [3.201, 2.352, 1.548], [8.264, 0.943, 10.493], [8.541, 6.788, 6.369], [8.15, 1.13, 4.277], [6.0, 7.338, 7.021], [8.773, 3.789, 4.554], [9.641, 5.777, 0.225], [7.042, 6.551, 9.276], [10.588, 0.061, 4.247], [6.142, 5.668, 1.678], [10.513, 2.116, 5.719], [5.426, 2.461, 0.311], [7.05, 8.617, 4.77], [3.677, 4.356, 3.151], [0.473, 3.046, 1.036], [6.549, 4.388, 7.826], [7.999, 7.768, 0.653], [8.431, 2.003, 7.316], [3.665, 0.246, 8.164], [2.593, 10.292, 4.873], [9.174, 4.434, 7.45], [8.68, 9.626, 2.649], [3.364, 8.43, 6.855], [1.128, 2.353, 3.716], [8.704, 6.37, 3.363], [8.447, 9.842, 6.833], [1.067, 5.532, 2.533], [5.419, 10.582, 5.857], [1.014, 10.269, 6.768], [3.238, 7.824, 1.512], [6.012, 2.551, 5.755], [4.101, 2.961, 8.314], [5.873, 9.095, 0.392], [8.682, 3.256, 2.132], [4.506, 10.329, 2.918], [8.642, 9.201, 9.427], [4.49, 7.572, 9.43], [4.085, 0.042, 0.178], [5.174, 4.996, 10.133], [9.713, 8.342, 4.613], [0.985, 7.561, 7.035], [1.073, 7.107, 10.023], [0.102, 5.599, 5.08], [10.037, 3.259, 9.606], [2.841, 4.892, 0.725], [1.489, 0.976, 10.438], [3.124, 5.615, 8.331]]}}, "run_times": ["melt and quench on the learned potential PET-MAD-S 1.6, 4 runs (98 to 103 atoms): 4,398 to 9,677 s each on 4 vCPUs (AMD EPYC, Intel Xeon).", "r²SCAN+rVV10 relaxation in VASP, 6 runs (98 to 103 atoms): 314 to 694 s each on 16 vCPUs (AMD EPYC, Intel Xeon).", "r²SCAN response to a field in VASP, 4 runs (98 to 100 atoms): 791 to 1,799 s each on 16 vCPUs (AMD EPYC, Intel Xeon).", "r²SCAN+rVV10 force constants in VASP, 4 runs (98 to 100 atoms): 533 to 1,133 s each on 16 vCPUs (AMD EPYC, Intel Xeon).", "r²SCAN+rVV10 elastic constants in VASP, 6 runs (98 to 103 atoms): 902 to 1,837 s each on 16 vCPUs (AMD EPYC).", "HSE06 levels in VASP, 4 runs (98 to 100 atoms): 159 to 302 s each on 16 vCPUs (AMD EPYC, Intel Xeon).", "r²SCAN optical spectrum in VASP, 4 runs (98 to 100 atoms): 512 to 559 s each on 16 vCPUs (AMD EPYC, Intel Xeon).", "melt and quench on the learned potential PET-MAD-S 1.6 (with VASP's single points, to correct its pressure), 2 runs (98 to 100 atoms): 6,130 to 6,383 s each on 4 vCPUs (AMD EPYC)."]}